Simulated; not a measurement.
{"formula": "Cd2ZnS3", "space_group": "Imm2", "property": "Seebeck coefficient against doping and temperature", "of": {"carriers": "holes"}, "method": {"name": "Boltzmann equation at a constant relaxation time, on r²SCAN's bands with spin–orbit coupling", "program": "The DFT code and BoltzTraP2 26.3.1"}, "notes": ["BoltzTraP2 interpolated the bands from 269 k-points that symmetry leaves distinct, and misses further points near the edges by about 1 meV.", "Each mass is that of one parabolic band with as many holes and the same conductivity or Seebeck coefficient.", "The values without an axis are for grains of all orientations side by side.", "While one sign of carrier conducts, the coefficient depends on how the relaxation time changes with energy, and not on its length. The second set of values has scattering in proportion to the density of states, which in doped crystals missed measurements by more, nearly always falling short, and sometimes had the wrong sign.", "Doping only moves the Fermi level in the static crystal's bands, which is crude at 10²¹ per cm³. Phonon drag and polarons are left out, and whether the crystal can be so doped or so heated isn't calculated.", "The remaining notes are on the crystal's structure and ground state.", "The gap in r²SCAN is typically 20 to 30% too narrow, by our tests."], "caution": "Some of these results are doubtful; see the notes after them.", "values": {"net_doping_per_cm3": [1e+18, 1e+19, 1e+20, 1e+21], "seebeck_coefficient_microvolt_per_K": {"300 K": [543, 351, 189, 72], "600 K": [680, 482, 292, 127], "900 K": [742, 544, 348, 167]}, "seebeck_coefficient_with_scattering_by_density_of_states_microvolt_per_K": {"300 K": [426, 236, 95, 45], "600 K": [573, 377, 200, 84], "900 K": [655, 458, 268, 116]}, "seebeck_coefficient_by_axis_microvolt_per_K": {"a": {"300 K": [510, 318, 163, 70], "600 K": [657, 460, 274, 124], "900 K": [730, 532, 338, 164]}, "b": {"300 K": [614, 417, 227, 75], "600 K": [708, 510, 313, 131], "900 K": [757, 559, 361, 172]}, "c": {"300 K": [565, 371, 202, 72], "600 K": [688, 490, 297, 126], "900 K": [744, 546, 349, 164]}}, "conductivity_over_relaxation_time_1e18_per_ohm_m_s": {"300 K": [0.033, 0.33, 3.0, 29], "600 K": [0.03, 0.3, 3.0, 29], "900 K": [0.029, 0.29, 2.9, 28]}, "conductivity_over_relaxation_time_by_axis_1e18_per_ohm_m_s": {"a": {"300 K": [0.055, 0.53, 4.2, 32], "600 K": [0.039, 0.38, 3.6, 32], "900 K": [0.034, 0.34, 3.4, 31]}, "b": {"300 K": [0.017, 0.17, 2.0, 26], "600 K": [0.022, 0.22, 2.3, 25], "900 K": [0.024, 0.24, 2.4, 25]}, "c": {"300 K": [0.029, 0.28, 2.9, 30], "600 K": [0.029, 0.29, 2.9, 29], "900 K": [0.029, 0.29, 2.9, 28]}}, "fermi_level_below_the_valence_band_top_eV": {"300 K": [-0.09, -0.03, 0.05, 0.19], "600 K": [-0.25, -0.13, -0.01, 0.17], "900 K": [-0.44, -0.26, -0.08, 0.15]}, "conductivity_mass_in_electron_masses": {"300 K": [0.85, 0.86, 0.93, 0.97], "600 K": [0.94, 0.94, 0.96, 0.98], "900 K": [0.98, 0.98, 0.98, 1.0]}, "seebeck_mass_in_electron_masses": {"300 K": [1.5, 1.5, 1.9, 2.5], "600 K": [2.1, 2.1, 2.2, 2.4], "900 K": [2.3, 2.3, 2.3, 2.4]}, "highest_power_factor_over_relaxation_time_1e10_W_per_m_K2_s": {"300 K": 16, "600 K": 46, "900 K": 78}, "doping_at_that_power_factor_per_cm3": {"300 K": 6e+20, "600 K": 1e+21, "900 K": 1e+21}, "seebeck_coefficient_at_that_power_factor_microvolt_per_K": {"300 K": 95, "600 K": 129, "900 K": 167}, "with_a_coefficient_of_at_least_100_microvolt_per_K": {"highest_power_factor_over_relaxation_time_1e10_W_per_m_K2_s": {"300 K": 16}, "doping_at_that_power_factor_per_cm3": {"300 K": 5e+20}, "seebeck_coefficient_at_that_power_factor_microvolt_per_K": {"300 K": 100}}, "gap_of_these_bands_eV": 1.76}, "structure": {"cell": {"a": 4.013, "b": 12.119, "c": 5.743}, "sites": [["Cd", "4d", 0, 0.3368, 0], ["Zn", "2a", 0, 0, 0.0013], ["S", "2b", 0, 0.5, 0.7219], ["S", "4d", 0, 0.1578, 0.7689]], "relaxed_in": "r²SCAN", "starting_structure": "a calculated one from the Alexandria database"}, "ground_state": {"method": "r²SCAN", "program": "dft", "energy_above_hull_meV_per_atom": 12, "magnetic_order": "none"}, "notes_on_the_results": {"notes": ["The bands have a gap of 1.76 eV, against a gap of 1.77 eV without spin–orbit coupling.", "Within 0.3 eV of their top, the valence bands have maxima at Γ (one valley), at Γ (one valley, 0.04 eV lower) and at Γ (one valley, 0.09 eV lower).", "The highest power factor is sought among the dopings of 10¹⁷ to 10²¹ per cm³ that give the coefficient the carriers' own sign, and leave the Fermi level within 0.5 eV of the gap. At 900 K it is still rising at one of those limits. At 300 K its coefficient is under 100 μV/K in size, so the carriers' own conduction of heat would leave a poor thermoelectric."], "on_the_method": {"known_error": "In our only tests with gaps over 1 eV in r²SCAN, on three oxides and TiCoSb, whose gaps reach 2.2 eV, it fell short of all 14 measured coefficients, typically by a third."}}, "run_times": {"this_property": ["r²SCAN+SOC single point with band energies (6 atoms, 64 k-points, bands at 50 k-points): 7 s on 16 vCPUs (AMD EPYC).", "r²SCAN+SOC single point with band energies, 3 runs (6 atoms, 64 k-points): from 22 s (bands at 12 k-points) to 59 s (bands at 116 k-points) on 4 vCPUs, summing to 1.9 min.", "BoltzTraP2, band interpolation and Boltzmann transport (6 atoms, 10 bands, 269 irreducible k-points): 13 s on 4 vCPUs (AMD EPYC).", "BoltzTraP2, band interpolation and search for valleys (6 atoms, 10 bands, 269 irreducible k-points): 12 s on 4 vCPUs (Intel Xeon).", "Together these used 11 vCPU-minutes."]}}